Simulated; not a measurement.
{"formula": "GeOF2", "space_group": "Pnna", "property": "relaxed structure and formation energy", "method": {"name": "r²SCAN+rVV10", "program": "dft", "known_error": "On crystals of molecules or chains in our tests, it missed measured formation enthalpies by 0.07 eV per atom and volumes by 3% on average; but in 131 F-rich crystals, r²SCAN+rVV10, mostly without a U, made every volume smaller than the measured one, by 6% on average. Its competing phases and elements may have used one too. Put on one zero, their energies agreed within 0.13 meV per atom in nine of ten, but about one magnetic run in fifty ended in another state."}, "notes": ["The hull is built from a list of measured and predicted phases of these elements, in the same method. Most of those were relaxed by a learned potential and then loosely by DFT, which in a few left the potential's cell as it was.", "The formation energy is relative to diamond Ge, O₂ molecules and F₂ molecules.", "The gap of a halide in r²SCAN+rVV10 is typically 25 to 35% too narrow, by our tests."], "values": {"formation_energy_eV_per_atom": -2.233, "energy_above_hull_meV_per_atom": 91, "cohesive_energy_eV_per_atom": 4.4, "band_gap_eV": 4.82, "gap_is_direct": true, "least_direct_gap_eV": 4.82, "density_g_per_cm3": 3.7, "volume_Å3_per_atom": 14.2, "magnetic_order": "none", "dimensions_of_bonding": 1, "is_polar": false, "nearest_neighbours_Å": {"Ge–F": 1.7, "Ge–O": 1.75}, "neighbours": {"Ge": "2 F at 1.70 Å and 2 O at 1.75 Å [GeF₂O₂ tetrahedron]", "O": "2 Ge at 1.75 Å (120° apart)", "F": "1 Ge at 1.70 Å"}, "shortest_distances_of_other_pairs_Å": {"Ge–Ge": 3.02}, "lowest_mixture_of_other_formulas": [{"formula": "GeF4", "space_group": "Cmce", "share_of_atoms": 0.625, "formation_energy_eV_per_atom": -2.577, "structure_is_from": "our own calculations"}, {"formula": "GeO2", "space_group": "P4_2/mnm", "share_of_atoms": 0.375, "formation_energy_eV_per_atom": -1.903, "structure_is_from": "the Materials Project"}], "energy_above_that_mixture_meV_per_atom": 91}, "structure": {"cell": {"a": 4.256, "b": 4.55, "c": 11.732}, "sites": [["Ge", "4c", 0.25, 0, 0.1655], ["O", "4d", 0.0433, 0.25, 0.25], ["F", "8e", -0.0048, 0.6994, 0.4148]], "relaxed_in": "r²SCAN+rVV10", "before_relaxation": {"source": "a calculated one from the Alexandria database", "space_group": "Pnna", "cell": {"a": 4.989, "b": 4.927, "c": 12.734}, "sites": [["Ge", "4c", 0.25, 0, 0.1747], ["O", "4d", 0.0865, 0.25, 0.25], ["F", "8e", 0.0108, 0.6562, 0.4016]]}}, "notes_on_the_results": {"notes": ["DFT reaches this structure both by itself and after a learned potential has taken the relaxation's first steps. No distortion of lower symmetry was looked for, except any that an order of spins or orbitals brings, so the crystal may be unstable against one.", "Through its 2 O and 2 F, Ge shares corners with 2 Ge (Ge–O–Ge 120°).", "The strongest bonds, judged by their lengths, form chains, and the shortest contact between those is F–F at 2.70 Å.", "Another structure of this formula, one from our own calculations in space group P2_1/c, whose strongest bonds, judged by their lengths, form layers, lies 82 meV per atom below the crystal. That structure has a formation energy of −2.315 eV per atom and 10.6 Å³ per atom, and is listed with 16 atoms in its primitive cell. On its own mesh of k-points, that structure's gap is 4.0 eV in r²SCAN+rVV10.", "The GeF₄ in the mixture lies 25 meV per atom below a measured form, which is in space group I-43m (COD 1530188).", "No moments survive from a start with parallel spins.", "The band gap is direct, at Γ."]}, "run_times": {"relaxation_and_ground_state": ["The learned potential PET-MAD, first guess at the structure, which DFT may not use (16 atoms): 13 s on 4 vCPUs (AMD EPYC).", "r²SCAN+rVV10 single point, 2 runs (16 atoms, spin-polarised): 15 s (40 k-points) and 19 s (32 k-points) on 4 vCPUs (AMD EPYC).", "r²SCAN+rVV10 relaxation, 2 runs (16 atoms): 8 s (160 k-points, 2 steps) and 11 s (40 k-points, 9 steps) on 16 vCPUs (AMD EPYC).", "r²SCAN+rVV10 relaxation, 2 runs (16 atoms): 15 s (18 k-points, 8 steps) and 17 s (32 k-points, 6 steps) on 4 vCPUs (AMD EPYC).", "r²SCAN+rVV10 single point with band energies (16 atoms, 36 k-points, bands at 84 k-points): 9 s on 16 vCPUs (AMD EPYC).", "r²SCAN+rVV10 single point with band energies (16 atoms, 36 k-points, bands at 4 k-points): 9 s on 4 vCPUs (AMD EPYC).", "Together these used 13 vCPU-minutes."]}}